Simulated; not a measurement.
{"formula": "VP2O7", "space_group": "C2/c", "property": "electronic permittivity and Born charges", "method": {"name": "HSE06 perturbation theory, with the ions held, on the structure from r²SCAN+U (U = 1 eV on V), in its magnetic order", "program": "dft", "known_error": "In our tests of HSE06 on 15 magnetic insulators, beside four in which it gave no value or didn't finish, the electronic permittivity was typically 6% from the measured one, and no crystal's mean error was much over 10%, except in two compounds of Eu, whose values were 20 and 51% too high."}, "notes": ["The indices and the reflectance, at normal incidence, hold well below the gap and above the vibrations, and the polarisability is by Clausius and Mossotti's relation. A single permittivity is a mean over directions, and the single index and the reflectance follow from the mean electronic permittivity. The principal indices are listed lowest first, and the birefringence is their spread.", "Tensors have x along a and y in the plane of a and b, and a Born tensor is that of the atom at its site's listed position, with a row for each direction of the field. An element's sites are numbered in the structure's order.", "The structure's stability wasn't tested in HSE06.", "The remaining notes are on the crystal's structure and ground state.", "A real form can lie above another if it is made at high pressure or temperature. DFT can also misrank two forms, as r²SCAN puts rutile above anatase, and hcp Co above bcc.", "r²SCAN+U can choose the wrong magnetic order, or give one to a crystal that really has none.", "A U can give moments to a compound with one d electron that really has none, as it does the metal SrVO₃, and VO₂, whose ions really pair."], "caution": "The crystal's structure or ground state is in some doubt; see the notes after the results.", "values": {"electronic_permittivity": 2.82, "refractive_index": 1.68, "principal_refractive_indices": [1.656, 1.675, 1.709], "birefringence": 0.053, "reflectance_below_the_gap": 0.064, "electronic_polarisability_Å3_per_formula_unit": 10.9, "electronic_permittivity_tensor": [[2.75, 0, 0.02], [0, 2.92, 0], [0.02, 0, 2.8]], "born_charges_e": [{"site": "V", "mean": 3.86, "tensor": [[3.78, 0, -0.42], [0, 3.92, 0], [0.08, 0, 3.89]]}, {"site": "P", "mean": 3.93, "tensor": [[3.84, -0.54, 0.67], [0.18, 3.99, -0.33], [0.01, 0.67, 3.97]]}, {"site": "O1", "mean": -1.41, "tensor": [[-0.72, 0, 0.07], [0, -2.76, 0], [-0.01, 0, -0.74]]}, {"site": "O2", "mean": -1.71, "tensor": [[-2.85, 0.72, 0.31], [0.5, -1.21, -0.07], [0.38, -0.23, -1.07]]}, {"site": "O3", "mean": -1.7, "tensor": [[-1.02, -0.05, -0.22], [-0.05, -1.21, 0.48], [-0.02, 0.75, -2.87]]}, {"site": "O4", "mean": -1.75, "tensor": [[-1.5, -0.69, -0.59], [-0.68, -2.15, -0.84], [-0.41, -0.73, -1.6]]}]}, "structure": {"cell": {"a": 15.099, "b": 4.168, "c": 9.561, "beta": 126.42}, "sites": [["V", "4e", 0, 0.2549, 0.25], ["P", "8f", 0.1707, 0.0047, 0.1514], ["O", "4e", 0, 0.6366, 0.25], ["O", "8f", 0.0884, 0.1685, 0.1635], ["O", "8f", 0.1339, 0.1552, 0.4857], ["O", "8f", 0.2362, 0.2463, 0.8073]], "relaxed_in": "r²SCAN+U (U = 1 eV on V)", "starting_structure": "a measured one from the Crystallography Open Database"}, "ground_state": {"method": "r²SCAN+U", "program": "dft", "energy_above_hull_meV_per_atom": 20, "magnetic_order": "antiferromagnetic", "kind_of_order_is_decided_in_this_method": false}, "notes_on_the_results": {"notes": ["The remaining notes are on the crystal's structure and ground state.", "The crystal lies 20 meV per atom above another structure of this formula, one from Alexandria in space group P-1.", "The magnetic order is undecided, since the lowest states are too close to rank with confidence.", "The gap depends on the order: in r²SCAN+U and on the same k-points, another state, with a net moment of 1.0 μB per formula unit, has a gap that is 0.15 eV narrower."]}, "run_times": {"this_property": ["HSE06 single point (20 atoms, 24 k-points, spin-polarised): 4.1 min on 16 vCPUs (AMD EPYC).", "HSE06 DFPT permittivity and Born charges with their ground state (20 atoms, 24 k-points, spin-polarised): 21 min on 32 vCPUs (AMD EPYC).", "Together these used 13 vCPU-hours."]}}